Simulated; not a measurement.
{"title": "Selective deposition: Ru(EtCp)₂ [bis(ethylcyclopentadienyl)ruthenium] on a layer of the inhibitor hexyne [3-hexyne] on amorphous TiO₂ with 4.1 OH per nm²", "layer": {"each_molecule_binds_by": "hexyne + H* → C₆H₁₁*", "molecules_in_the_full_cell": 4, "molecules_per_nm2": 2.7, "note": "The layer is taken as given here, whether or not it would form and last at a process's temperature."}, "notation": "A star marks what is bound to the surface, and an inhibitor's group is written as its formula in square brackets.", "series": [{"series": "Selective deposition: Ru(EtCp)₂ [bis(ethylcyclopentadienyl)ruthenium] on a layer of hexyne [3-hexyne] on each surface", "what_changes": "the surface"}, {"series": "Selective deposition: each precursor on a layer of hexyne [3-hexyne] on amorphous TiO₂ with 4.1 OH per nm²", "what_changes": "the precursor"}, {"series": "Selective deposition: Ru(EtCp)₂ [bis(ethylcyclopentadienyl)ruthenium] on a layer of each inhibitor on amorphous TiO₂ with 4.1 OH per nm²", "what_changes": "the inhibitor"}], "method": {"slab": "The slab is a free film of fixed area, which a learned potential quenched from the melt and r²SCAN+rVV10 relaxed. Its lower part is held, and its back is bare. r²SCAN+rVV10 chose the places of three split water molecules on top, and found none of the potential's annealed forms lower. Learned potentials proposed the layer's packing. For this record DFT relaxed all but the 47 held atoms of the slab's 181 (Ti₃₆C₂₄H₄₆O₇₅), in a periodic cell of 13.00 by 13.00 Å at 120° (1.46 nm²) that is 32.5 Å high. Those atoms and that height are the full layer's.", "dft": "Plane-wave PAW DFT, with a cutoff of 540 eV (around which the plane waves fade out), the Γ point alone, Gaussian smearing of 0.01 eV and a dipole correction. Each gas is one molecule in a box, at the same cutoff. Structures were converged on r²SCAN+rVV10's own forces, to 0.05 eV/Å, or at worst 0.1, unless a doubt says otherwise, by our optimiser, in which a learned potential only chooses the next point. Each energy is then a single point with a search for lower electronic states, magnetic ones included. The values in HSE06-D3(BJ), optB88-vdW and rev-vdW-DF2 are such single points on r²SCAN+rVV10's structures, and not those methods' own minima or saddles.", "search": "The structures were proposed by the potential PET-MAD (PET-MAD-S 1.6, learned from r²SCAN without spin), with D3(BJ) added. For binding, the whole precursor was dropped on the layer from up to 26 starts, and the lowest were briefly annealed with the layer. A reaction's own start counts as bound too, unless the potential's way in to it has a hump that would hinder it. A lower start behind such a hump is noted, or listed as a reaction if it binds by over 1.8 eV. Each search's energies count from the lowest, in DFT, of a few forms of the layer alone, among them any lower one that it had itself made. These reactions were searched, unless a note says otherwise: the sort that is fastest on the clean face and up to two others, at the roomiest places that the layer leaves, and the likeliest of a few sorts of attack on the inhibitor. For each, the precursor was lowered into the layer from up to 26 starts, held with its bonds half made, and annealed. The lowest structures were climbed to saddles, or scanned along those bonds. Where the top was low, the precursor was also drawn back out by stages, to look for a higher point on its way in. DFT then converged the best path's top and its products, but didn't follow the path between them. A saddle has a negative curvature in DFT along the reacting bonds, and may have soft unstable motions besides. Where none was reached, the top is a structure that springs held, without the springs' energy, which can lie above or below the true saddle. Where the way in has a top too, the values are for the one whose free energy at 500 K is estimated to be higher, and each rate takes whichever is higher by its own method and temperature. A second learned potential also annealed some of the best structures, and its structure is used where DFT found that clearly lower. Where that had lowered a saddle much, its products were also relaxed from there, and are given if they're clearly lower. A lower pose or path, or another reaction altogether, may exist.", "warnings": "The optimiser's points go through the program's interface for dynamics, which can warn of a trajectory's energy whenever the search jumps to an unrelated structure. A real change of electronic state at a given structure shows against its single point, and is then listed as a doubt.", "states": "All of these are r²SCAN+rVV10's, unless a key names another method. An atom's number is its place in the cell, and a bonded neighbour is any atom within about 1.3 times the sum of the covalent radii, which at a saddle can be a mere contact. Energies count from the surface before the step, with any arriving gas far away. A slab's gap and edges are those of the whole thin slab at its k-points, surface states and underside included, so they aren't the material's own. The dipole is the whole cell's, and is positive where its positive end is on top. The room above a site is the mean distance to the inhibitors' nearest heavy atom from points 1.5, 3 and 4.5 Å above it, each counted up to 6 Å. Positions are those of the precursor and the atoms that hold it, with the vacuum along +z.", "rates": "Rates are by transition-state theory, from each named method's energies on r²SCAN+rVV10's structures, with a value for each temperature. The spread is the range of the methods' logarithms. rev-vdW-DF2 and optB88-vdW are close kin, so their agreement shows little. Gases are ideal, with their translation, rigid rotation, symmetry number and spin. Estimated vibrations come from a rule of ours, which turns a gas's rigid motions into soft vibrations and is fitted to calculated ones, so their prefactors are only typical ones. On 919 calculated states, most of them outside that fit, it misses the free energy's thermal part by 12% on average (about 13-fold in a rate at 280 °C), and by far more with bulky ligands, so it's shifted to match a like calculated state where there is one. For a bulky precursor that is bonded or reacting on an insulator's layer, that shift instead comes from fits of ours to how tightly its structure is held, made on about 4,000 calculated states. With each face left out in turn, they miss those states' thermal part by 5% on average (about threefold in a rate at 250 °C). They're less sure in the most crowded states, and at a top that is no saddle. Every site is taken to cover 0.2 nm², to match the calculated one, to ignore its neighbours and to trap each molecule that strikes it while it's empty. Desorption follows from that by detailed balance. “At once” marks a constant over kT/h, about 10¹³ s⁻¹, where this theory fails and no spread is given. A reaction's rate is how fast an unreacted site is converted for good, if that were its only reaction. A product can fall back until its by-product leaves, or until a further step uses it up, which is assumed to take a second. Only the time that a site spends unreacted is counted, so a rate can exceed that step's. The rate includes the wait for a molecule, so it can't exceed the collisions, and methods that all reach that limit may still differ on the barrier. Tunnelling, other conformers and a weakly bound molecule's free gliding are left out, so the spread isn't the whole error. These are single steps on an ideal face, and not rates of growth."}, "known_errors": ["This method's transition states missed our check against measurements: r²SCAN+rVV10 put 18 of 19, mostly of small molecules on silicon and metals, lower against the gas than experiments do, and was off by 0.38 eV on average (76% of their mean size, or 3.7 decades in a rate at 250 °C), and rev-vdW-DF2 by 0.30 eV (59%). A second check judged r²SCAN+rVV10's mean errors by pass marks that we fixed beforehand. Its measurements are mostly of small molecules, and its desorptions mostly of weakly bound ones, near 200 K. The 55 free-energy barriers to desorption from metals were 22% off, mostly too high, which passes, but is no better than guessing one value for all (rev-vdW-DF2 was 30% off, mostly too low, and misses). Without Au and Ag r²SCAN+rVV10's error is 32%, which would miss. The 31 on bare oxides and graphite were 18% off, which passes (rev-vdW-DF2 was 29% off, and misses). The 20 prefactors of desorption were 1.5 decades off, mostly too high, which only just passes, but is no better than guessing one value for all. The 16 free-energy barriers to a first reaction on metals were 26% off, mostly too low, which misses (rev-vdW-DF2 was 26% off, mostly too low, and misses). The 14 free-energy barriers to a layer's decomposition on metals were 51% off, mostly too high, which misses, and is no better than guessing one value for all (rev-vdW-DF2 was 50% off, and misses). The worst was four times too high, in a perfect layer that left its fragments no free site, and 3 more layers gave no value. The 10 chances that a precursor reacts at a collision were 4.2 decades off, too high in 8, which misses, and is no better than guessing one value for all (rev-vdW-DF2 was 4.0 decades off, too high in 8, and misses). About half of those references are our estimates from the dose that saturates a face, whereas the calculation is for its best site. The 12 chances that H₂ or CH₄ reacts at a collision with a metal were 1.6 decades off, too high in 12, which passes (rev-vdW-DF2 was 1.0 decades off, too high in 10, and passes). The 43 full layers' densities were 27% off, which misses. On metals the outcome was right for 42 of 43 molecules that react on heating, and 18 of 27 that leave whole, which misses. Another 5 of its slowest cases hadn't ended. No rate was checked for a precursor of Mo, Ru or Hf, on a native oxide, or for any precursor on a layer.", "The layer is one packing in a small periodic cell, on an ideal slab, and a missing molecule repeats in every cell. A real layer has a range of gaps, and boundaries and dirt, and can spread aside to make room. A co-reactant can also change it, as by hydrolysing a silane's remaining ligands. So these numbers don't say whether a real film grows. No barrier in a layer has been checked against a measurement.", "Forty cases on layers were searched again, from another seed and with twice the effort. In r²SCAN+rVV10, 76 bound states moved by 0.06 eV on average (5% of the binding), and three were lower by 0.2 to 0.9 eV. 126 reactions' tops moved by 0.15 eV (13% of their mean distance from the gas's level): 12 were lower by 0.2 to 1.3 eV, and 14 higher by 0.2 to 1.0. So the fastest rate at 250 °C moved over a hundredfold on 17 of 75 faces. Both searches share their potentials and their rules for sites, and can miss the same path.", "Outside the rates, energies are electronic ones, extrapolated to no smearing, with no zero-point, thermal or entropy terms and no spin–orbit coupling. They hold for this slab and coverage, and the slab's size wasn't varied for this case.", "These are calculated steps on ideal slabs, and no forecast of whether or where a film grows, even where the methods agree. A rule that we built on such steps called 22 of 50 published cases of selective deposition rightly (44%), where always saying “no selectivity” gets 25."], "on_the_full_layer": {"the_layer_alone": {"room_above_the_roomiest_site_Å": 3.0, "gap_eV": {"r²SCAN+rVV10": 1.36, "HSE06-D3(BJ)": 2.24}, "band_edges_from_the_vacuum_eV": {"r²SCAN+rVV10": {"highest_filled": -5.01, "lowest_empty": -3.65}, "HSE06-D3(BJ)": {"highest_filled": -5.49, "lowest_empty": -3.25}}, "dipole_e_Å": 1.08}, "binding": {"value": {"quantity": "adsorption energy of the whole precursor, which is negative where it binds", "eV": {"r²SCAN+rVV10": -0.68, "HSE06-D3(BJ)": -0.7, "optB88-vdW": -0.91, "rev-vdW-DF2": -0.59}, "agreement": "The slab's 4 methods with dispersion agree on the sign, and span 0.32 eV, or 47% of r²SCAN+rVV10's value."}, "held_by": "no bond or hydrogen bond, going by distances", "shortest_distances_Å": {"its C to an inhibitor's H": 2.59}, "height_of_its_Ru_above_the_undisturbed_layer's_highest_heavy_atom_Å": 1.7, "bader_charge_of_the_bound_molecule_e": 0.0}, "reactions": [{"sort": "exchange of its EtCp with the face's O–H", "equation": "O–H* + Ru(EtCp)₂ → O–Ru(EtCp)* + EtCpH", "outcome": "DFT converged a saddle. On the way in between the inhibitors, the potential found no hump that lay above both its own top of the reaction and a level 1.1 eV under the gas.", "doubts": ["Some of these results are doubtful; see the notes after them."], "values": [{"quantity": "energy of the saddle, from the layer and the gas apart", "eV": {"r²SCAN+rVV10": 2.66, "HSE06-D3(BJ)": 2.9, "optB88-vdW": 2.26, "rev-vdW-DF2": 2.74}, "agreement": "The slab's 4 methods with dispersion agree on the sign, and span 0.64 eV, or 24% of r²SCAN+rVV10's value."}, {"quantity": "barrier, from the bound precursor to the saddle", "eV": {"r²SCAN+rVV10": 3.34, "HSE06-D3(BJ)": 3.6, "optB88-vdW": 3.18, "rev-vdW-DF2": 3.33}, "agreement": "The slab's 4 methods with dispersion span 0.42 eV, or 13% of r²SCAN+rVV10's value."}, {"quantity": "that top less the same reaction's on the clean face, each from its own reactants apart, in its own cell and at its own best site, which needn't be the same one", "eV": {"r²SCAN+rVV10": 2.25, "HSE06-D3(BJ)": 2.56, "optB88-vdW": 2.24, "rev-vdW-DF2": 2.29}, "agreement": "The slab's 4 methods with dispersion agree on the sign, and span 0.32 eV, or 14% of r²SCAN+rVV10's value."}, {"quantity": "reaction energy with all the products on the surface, from the layer and the gas apart", "eV": {"r²SCAN+rVV10": 1.82, "HSE06-D3(BJ)": 2.1, "optB88-vdW": 1.42, "rev-vdW-DF2": 1.93}, "agreement": "The slab's 4 methods with dispersion agree on the sign, and span 0.68 eV, or 37% of r²SCAN+rVV10's value."}, {"quantity": "reaction energy with its last product in the gas, from the layer and the gas apart", "eV": {"r²SCAN+rVV10": 2.12, "HSE06-D3(BJ)": 2.36, "optB88-vdW": 1.84, "rev-vdW-DF2": 2.2}, "agreement": "The slab's 4 methods with dispersion agree on the sign, and span 0.52 eV, or 25% of r²SCAN+rVV10's value."}], "states": [{"state": "the reaction's top", "energy_eV": 2.66, "lengths_Å": {"H111–C183": 1.35, "Ru182–O102": 2.17, "O102–H111": 1.28, "Ru182–C183": 2.98, "Ru182–C184": 2.41, "Ru182–C187": 2.15, "Ru182–C188": 2.48, "Ru182–C189": 3.04}, "height_of_its_Ru_above_the_undisturbed_layer's_highest_heavy_atom_Å": -1.5, "other_changes_among_the_surface's_own_bonds": "Ti67–O92 formed, and Ti28–O102 parted", "bonded_neighbours_Å": {"O102": "Ti49 1.81, Ru182 2.17", "H111": "C183 1.35", "Ru182": "8 C at 2.12 to 2.48, O102 2.17", "C183": "H190 1.08, H111 1.35, C189 1.43, C184 1.48"}, "bader_charges_e": {"O102": -1.1, "H111": 0.41, "Ru182": 0.81, "C183": -0.19}, "gap_eV": {"r²SCAN+rVV10": 0.84, "HSE06-D3(BJ)": 1.79}, "dipole_e_Å": 1.32}, {"state": "the products on the surface", "energy_eV": 1.82, "lengths_Å": {"H111–C183": 1.09, "Ru182–O102": 2.13, "O102–H111": 2.31, "Ru182–C183": 2.8, "Ru182–C184": 2.22, "Ru182–C187": 2.11, "Ru182–C188": 2.27, "Ru182–C189": 2.5}, "height_of_its_Ru_above_the_undisturbed_layer's_highest_heavy_atom_Å": -1.7, "other_changes_among_the_surface's_own_bonds": "Ti67–O92 formed, and Ti28–O102 parted", "bonded_neighbours_Å": {"O102": "Ti49 1.72, Ru182 2.13", "H111": "C183 1.09", "Ru182": "9 C at 2.11 to 2.50, O102 2.13", "C183": "H111 1.09, H190 1.10, C189 1.50, C184 1.52"}, "bader_charges_e": {"O102": -1.03, "H111": 0.06, "Ru182": 0.89, "C183": 0.06}, "gap_eV": {"r²SCAN+rVV10": 1.24, "HSE06-D3(BJ)": 2.21}, "dipole_e_Å": 1.56}, {"state": "the surface without what leaves", "energy_eV": 2.12, "lengths_Å": {"Ru182–O102": 2.1}, "height_of_its_Ru_above_the_undisturbed_layer's_highest_heavy_atom_Å": -2.9, "other_changes_among_the_surface's_own_bonds": "Ti100–C118 formed, and Ti49–C169 parted", "bonded_neighbours_Å": {"O102": "Ti49 1.89, Ti28 2.01, Ru182 2.10", "Ru182": "O102 2.10, O112 2.11, C205 2.11, C203 2.12, C199 2.13, C204 2.16, C200 2.16"}, "bader_charges_e": {"O102": -1.17, "Ru182": 0.84}, "gap_eV": {"r²SCAN+rVV10": 1.49, "HSE06-D3(BJ)": 2.53}, "dipole_e_Å": 1.42}], "notes_on_the_results": {"doubts": ["Its saddle wasn't followed down to the reactants and the products."]}}, {"sort": "an attack across the C–O bond that anchors the inhibitor", "equation": "O–[C₆H₁₁]* + Ru(EtCp)₂ → O–Ru(EtCp)* + [C₆H₁₁]EtCp"}], "not_searched": ["The clean face's reaction Ru(EtCp)₂ → Ru(EtCp)* + EtCp* wasn't searched here."], "rates": {"celsius": [150, 250, 350], "gas_pressure_Pa": 10, "log10_collisions_with_a_site_per_second": [4.2, 4.1, 4.1], "the_whole_molecule": {"vibrations": "estimated", "entropy_of_adsorption_J_per_mol_K_at_250_C_and_1_bar": -198, "desorption": {"log10_prefactor_per_second_at_250_C": 18.2, "arrhenius_activation_energy_eV_at_250_C": {"r²SCAN+rVV10": 0.57, "optB88-vdW": 0.8, "HSE06-D3(BJ)": 0.59}, "log10_rate_constant_per_second": {"r²SCAN+rVV10": [11.4, 12.7, "at once"], "rev-vdW-DF2": [12.6, "at once", "at once"], "optB88-vdW": [8.7, 10.5, 11.8], "HSE06-D3(BJ)": [11.2, 12.6, "at once"], "spread": [3.9, null, null]}}, "log10_share_of_sites_taken_if_it_did_not_react": {"r²SCAN+rVV10": [-7.2, -8.6, -9.5], "rev-vdW-DF2": [-8.4, -9.5, -10.3], "optB88-vdW": [-4.5, -6.4, -7.7], "HSE06-D3(BJ)": [-7.0, -8.4, -9.4], "spread": [3.9, 3.1, 2.6]}}, "reactions": [{"equation": "O–H* + Ru(EtCp)₂ → O–Ru(EtCp)* + EtCpH", "vibrations": "estimated", "over_its_transition_state_from_the_bound_molecule": {"log10_prefactor_per_second_at_250_C": 12.1, "log10_rate_constant_per_second": {"r²SCAN+rVV10": [-26.2, -18.9, -13.9], "rev-vdW-DF2": [-26.0, -18.7, -13.8], "optB88-vdW": [-24.2, -17.3, -12.6], "HSE06-D3(BJ)": [-29.2, -21.3, -16.0], "spread": [5.0, 4.0, 3.4]}}, "log10_rate_per_site_per_second_if_it_were_the_only_reaction": {"r²SCAN+rVV10": [-33.4, -27.5, -23.4], "rev-vdW-DF2": [-34.4, -28.3, -24.1], "optB88-vdW": [-28.8, -23.7, -20.2], "HSE06-D3(BJ)": [-36.3, -29.8, -25.3], "spread": [7.5, 6.1, 5.1]}}, {"equation": "O–[C₆H₁₁]* + Ru(EtCp)₂ → O–Ru(EtCp)* + [C₆H₁₁]EtCp, where the inhibitor's group is in square brackets", "vibrations": "estimated", "over_its_transition_state_from_the_bound_molecule": {"log10_prefactor_per_second_at_250_C": 11.9, "arrhenius_activation_energy_eV_at_250_C": {"r²SCAN+rVV10": 3.09, "rev-vdW-DF2": 3.06, "optB88-vdW": 2.91, "HSE06-D3(BJ)": 3.4}, "log10_rate_constant_per_second": {"r²SCAN+rVV10": [-24.8, -17.8, -13.0], "rev-vdW-DF2": [-24.5, -17.5, -12.8], "optB88-vdW": [-22.8, -16.2, -11.6], "HSE06-D3(BJ)": [-28.6, -20.9, -15.6], "spread": [5.8, 4.7, 4.0]}}, "log10_reverse_rate_constant_per_second": {"r²SCAN+rVV10": [-5.1, -1.6, 0.8], "rev-vdW-DF2": [-5.3, -1.8, 0.7], "optB88-vdW": [-5.2, -1.7, 0.7], "HSE06-D3(BJ)": [-6.6, -2.8, -0.2], "spread": [1.5, 1.2, 1.0]}, "desorption_of_its_by_product": {"log10_prefactor_per_second_at_250_C": 17.9, "arrhenius_activation_energy_eV_at_250_C": {"r²SCAN+rVV10": 0.86, "rev-vdW-DF2": 0.85, "optB88-vdW": 1.26, "HSE06-D3(BJ)": 0.86}, "log10_rate_constant_per_second": {"r²SCAN+rVV10": [7.7, 9.7, 11.0], "rev-vdW-DF2": [7.8, 9.7, 11.0], "optB88-vdW": [2.9, 5.8, 7.7], "HSE06-D3(BJ)": [7.7, 9.6, 11.0], "spread": [4.9, 3.9, 3.3]}}, "log10_chance_that_a_colliding_molecule_reacts_before_it_leaves": {"r²SCAN+rVV10": [-36.3, -30.6, -26.7], "rev-vdW-DF2": [-37.1, -31.2, -27.2], "optB88-vdW": [-31.5, -26.7, -23.4], "HSE06-D3(BJ)": [-39.8, -33.4, -29.1], "spread": [8.3, 6.7, 5.7]}, "log10_rate_per_site_per_second_if_it_were_the_only_reaction": {"r²SCAN+rVV10": [-32.1, -26.4, -22.6], "rev-vdW-DF2": [-32.9, -27.1, -23.1], "optB88-vdW": [-27.3, -22.6, -19.3], "HSE06-D3(BJ)": [-35.6, -29.3, -25.0], "spread": [8.3, 6.7, 5.7]}}]}}, "on_the_layer_with_one_molecule_missing": {"the_layer_alone": {"room_above_the_roomiest_site_Å": 4.0, "gap_eV": {"r²SCAN+rVV10": 1.46, "HSE06-D3(BJ)": 2.34}, "band_edges_from_the_vacuum_eV": {"r²SCAN+rVV10": {"highest_filled": -5.36, "lowest_empty": -3.9}, "HSE06-D3(BJ)": {"highest_filled": -5.85, "lowest_empty": -3.52}}, "dipole_e_Å": 0.87}, "binding": {"value": {"quantity": "adsorption energy of the whole precursor, which is negative where it binds", "eV": {"r²SCAN+rVV10": -1.08, "HSE06-D3(BJ)": -1.18, "optB88-vdW": -1.38, "rev-vdW-DF2": -0.95}, "agreement": "The slab's 4 methods with dispersion agree on the sign, and span 0.43 eV, or 40% of r²SCAN+rVV10's value."}, "held_by": "no bond or hydrogen bond, going by distances", "shortest_distances_Å": {"its H to an inhibitor's C": 2.54}, "height_of_its_Ru_above_the_undisturbed_layer's_highest_heavy_atom_Å": 0.0, "bader_charge_of_the_bound_molecule_e": 0.02}, "reactions": [{"sort": "exchange of its EtCp with the face's O–H", "equation": "O–H* + Ru(EtCp)₂ → O–Ru(EtCp)* + EtCpH"}, {"sort": "an attack across the C–O bond that anchors the inhibitor", "equation": "O–[C₆H₁₁]* + Ru(EtCp)₂ → O–Ru(EtCp)* + [C₆H₁₁]EtCp", "outcome": "DFT converged a saddle. On the way in between the inhibitors, the potential found no hump that lay above both its own top of the reaction and a level 1.1 eV under the gas.", "doubts": ["Some of these results are doubtful; see the notes after them."], "values": [{"quantity": "energy of the saddle, from the layer and the gas apart", "eV": {"r²SCAN+rVV10": 1.22, "HSE06-D3(BJ)": 1.52, "optB88-vdW": 0.78, "rev-vdW-DF2": 1.25}, "agreement": "The slab's 4 methods with dispersion agree on the sign, and span 0.74 eV, or 61% of r²SCAN+rVV10's value."}, {"quantity": "barrier, from the bound precursor to the saddle", "eV": {"r²SCAN+rVV10": 2.31, "HSE06-D3(BJ)": 2.7, "optB88-vdW": 2.16, "rev-vdW-DF2": 2.2}, "agreement": "The slab's 4 methods with dispersion span 0.54 eV, or 23% of r²SCAN+rVV10's value."}, {"quantity": "reaction energy with all the products on the surface, from the layer and the gas apart", "eV": {"r²SCAN+rVV10": 0.41, "HSE06-D3(BJ)": 0.57, "optB88-vdW": -0.06, "rev-vdW-DF2": 0.44}, "agreement": "The slab's 4 methods with dispersion disagree on the sign, and span 0.63 eV, or 154% of r²SCAN+rVV10's value."}, {"quantity": "reaction energy with its last product in the gas, from the layer and the gas apart", "eV": {"r²SCAN+rVV10": 1.81, "HSE06-D3(BJ)": 1.96, "optB88-vdW": 1.68, "rev-vdW-DF2": 1.78}, "agreement": "The slab's 4 methods with dispersion agree on the sign, and span 0.28 eV, or 15% of r²SCAN+rVV10's value."}], "states": [{"state": "the reaction's top", "energy_eV": 1.22, "lengths_Å": {"C136–C167": 1.52, "Ru166–O109": 2.08, "C136–O109": 1.84, "Ru166–C167": 2.68, "Ru166–C168": 2.2, "Ru166–C171": 2.14, "Ru166–C172": 2.21, "Ru166–C173": 2.3}, "height_of_its_Ru_above_the_undisturbed_layer's_highest_heavy_atom_Å": -0.9, "other_changes_among_the_surface's_own_bonds": "Ti67–C135 formed", "bonded_neighbours_Å": {"O109": "Ti67 1.86, Ru166 2.08", "C136": "C135 1.43, C137 1.51, C167 1.52, Ti67 2.65", "Ru166": "O109 2.08, 9 C at 2.14 to 2.30", "C167": "H174 1.11, C136 1.52, C173 1.53, C168 1.53"}, "bader_charges_e": {"O109": -1.0, "C136": 0.12, "Ru166": 0.91, "C167": 0.07}, "gap_eV": {"r²SCAN+rVV10": 1.19, "HSE06-D3(BJ)": 2.09}, "dipole_e_Å": 1.7}, {"state": "the products on the surface", "energy_eV": 0.41, "lengths_Å": {"C136–C167": 1.52, "Ru166–O109": 2.12, "C136–O109": 2.76, "Ru166–C167": 2.82, "Ru166–C168": 2.2, "Ru166–C171": 2.11, "Ru166–C172": 2.22, "Ru166–C173": 2.37}, "height_of_its_Ru_above_the_undisturbed_layer's_highest_heavy_atom_Å": -0.7, "bonded_neighbours_Å": {"O109": "Ti67 1.72, Ru166 2.12", "C136": "C135 1.34, C137 1.50, C167 1.52", "Ru166": "9 C at 2.11 to 2.37, O109 2.12", "C167": "H174 1.11, C136 1.52, C173 1.53, C168 1.53"}, "bader_charges_e": {"O109": -1.04, "C136": -0.02, "Ru166": 0.9, "C167": 0.06}, "gap_eV": {"r²SCAN+rVV10": 1.11, "HSE06-D3(BJ)": 2.07}, "dipole_e_Å": 1.47}, {"state": "the surface without what leaves", "energy_eV": 1.81, "lengths_Å": {"Ru166–O109": 2.08}, "height_of_its_Ru_above_the_undisturbed_layer's_highest_heavy_atom_Å": -2.9, "bonded_neighbours_Å": {"O109": "Ti67 1.71, Ru166 2.08", "Ru166": "O109 2.08, O92 2.25, O24 2.25, C183 2.10, C189 2.10, C184 2.13, C188 2.14, C187 2.16"}, "bader_charges_e": {"O109": -0.98, "Ru166": 0.93}, "gap_eV": {"r²SCAN+rVV10": 0.79, "HSE06-D3(BJ)": 1.7}, "dipole_e_Å": 0.94}], "notes_on_the_results": {"doubts": ["Its saddle wasn't followed down to the reactants and the products."]}}], "not_searched": ["The clean face's reaction Ru(EtCp)₂ → Ru(EtCp)* + EtCp* wasn't searched here."], "rates": {"celsius": [150, 250, 350], "gas_pressure_Pa": 10, "log10_collisions_with_a_site_per_second": [4.2, 4.1, 4.1], "the_whole_molecule": {"vibrations": "estimated", "entropy_of_adsorption_J_per_mol_K_at_250_C_and_1_bar": -198, "desorption": {"log10_prefactor_per_second_at_250_C": 18.2, "arrhenius_activation_energy_eV_at_250_C": {"r²SCAN+rVV10": 0.97, "rev-vdW-DF2": 0.84, "optB88-vdW": 1.27, "HSE06-D3(BJ)": 1.06}, "log10_rate_constant_per_second": {"r²SCAN+rVV10": [6.7, 8.9, 10.4], "rev-vdW-DF2": [8.2, 10.2, 11.4], "optB88-vdW": [3.1, 6.0, 8.0], "HSE06-D3(BJ)": [5.6, 8.0, 9.6], "spread": [5.1, 4.2, 3.4]}}, "log10_share_of_sites_taken_if_it_did_not_react": {"r²SCAN+rVV10": [-2.5, -4.8, -6.3], "rev-vdW-DF2": [-4.0, -6.0, -7.3], "optB88-vdW": [0.0, -1.9, -3.9], "HSE06-D3(BJ)": [-1.4, -3.9, -5.5], "spread": [4.0, 4.1, 3.4]}}, "reactions": [{"equation": "O–H* + Ru(EtCp)₂ → O–Ru(EtCp)* + EtCpH"}, {"equation": "O–[C₆H₁₁]* + Ru(EtCp)₂ → O–Ru(EtCp)* + [C₆H₁₁]EtCp, where the inhibitor's group is in square brackets", "vibrations": "estimated", "over_its_transition_state_from_the_bound_molecule": {"log10_prefactor_per_second_at_250_C": 11.8, "log10_rate_constant_per_second": {"r²SCAN+rVV10": [-15.4, -10.2, -6.7], "rev-vdW-DF2": [-14.1, -9.2, -5.8], "optB88-vdW": [-13.6, -8.8, -5.5], "HSE06-D3(BJ)": [-20.0, -14.0, -9.8], "spread": [6.4, 5.2, 4.3]}}, "log10_rate_per_site_per_second_if_it_were_the_only_reaction": {"r²SCAN+rVV10": [-19.1, -15.3, -13.0], "rev-vdW-DF2": [-18.9, -15.4, -13.2], "optB88-vdW": [-16.6, -13.7, -11.2], "HSE06-D3(BJ)": [-21.5, -17.9, -15.4], "spread": [4.9, 4.2, 4.2]}}]}}, "notes_on_the_results": {"doubts": ["This is one patch of 1.5 nm² of one glass, whose sites differ from each other and from other patches'. It has a hollow about 5 Å deep. In r²SCAN+rVV10 its three water molecules gain 1.35, 1.05 and 0.44 eV in turn, so the last is too weakly bound to stay even in moist air, and the second would probably desorb in a hot, dry reactor."]}, "run_times": ["annealing of the layer with the learned potential PET-MAD and D3(BJ), 2 runs (165 to 181 atoms): 851 to 1,028 s each on 16 vCPUs (AMD EPYC).", "search for the precursor's poses on the layer with the learned potential PET-MAD and D3(BJ), 2 runs (198 to 214 atoms): 1,052 to 1,112 s each on 16 vCPUs (AMD EPYC).", "search for the precursor's reaction in the layer with the learned potential PET-MAD and D3(BJ), 4 runs (198 to 214 atoms): 3,475 to 4,530 s each on 16 vCPUs (AMD EPYC, Intel Xeon).", "r²SCAN+rVV10 relaxation of a molecule in the DFT code, with the learned potential PET-MAD choosing the steps, 4 runs (33 atoms): 34 to 336 s each on 16 vCPUs (AMD EPYC).", "r²SCAN+rVV10 single point of a molecule in the DFT code, with a search for lower electronic states, 3 runs (33 atoms): 36 to 49 s each on 16 vCPUs (AMD EPYC).", "r²SCAN+rVV10 relaxation, with the learned potential PET-MAD choosing the steps, 26 runs (165 to 214 atoms): 24 to 459 s each on 16 vCPUs (AMD EPYC, Intel Xeon).", "anneals by molecular dynamics, and relaxations with a learned potential, and not DFT, 6 runs (198 to 214 atoms): 65 to 228 s each on one shared H100.", "r²SCAN+rVV10 single point, with a search for lower electronic states, 18 runs (165 to 214 atoms): 237 to 927 s each on 16 vCPUs (AMD EPYC, Intel Xeon).", "r²SCAN+rVV10 search for a saddle in the DFT code, with the learned potential PET-MAD choosing the steps, 8 runs (198 to 214 atoms): 189 to 1,175 s each on 16 vCPUs (AMD EPYC, Intel Xeon).", "r²SCAN+rVV10 relaxation of a molecule in the DFT code, with the learned potential PET-MAD choosing the steps (17 atoms): 26 s on 8 vCPUs (AMD EPYC).", "r²SCAN+rVV10 single point of a molecule in the DFT code, with a search for lower electronic states (17 atoms): 52 s on 8 vCPUs (AMD EPYC).", "rev-vdW-DF2 single point, with a search for lower electronic states, 4 runs (165 to 214 atoms): 125 to 149 s each on 16 vCPUs (AMD EPYC, Intel Xeon).", "optB88-vdW single point, with a search for lower electronic states, 4 runs (165 to 214 atoms): 65 to 136 s each on 16 vCPUs (AMD EPYC, Intel Xeon).", "HSE06-D3(BJ) single point, with a search for lower electronic states, 4 runs (165 to 214 atoms): 483 to 1,397 s each on 16 vCPUs (AMD EPYC, Intel Xeon).", "rev-vdW-DF2 single point of a molecule in the DFT code, with a search for lower electronic states, 3 runs (33 atoms): 32 to 63 s each on 16 vCPUs (AMD EPYC, Intel Xeon).", "optB88-vdW single point of a molecule in the DFT code, with a search for lower electronic states, 3 runs (33 atoms): 22 to 57 s each on 16 vCPUs (AMD EPYC, Intel Xeon).", "HSE06-D3(BJ) single point of a molecule in the DFT code, with a search for lower electronic states (33 atoms): 10 s on one H200.", "rev-vdW-DF2 single point of a molecule in the DFT code, with a search for lower electronic states (17 atoms): 24 s on 8 vCPUs (AMD EPYC).", "optB88-vdW single point of a molecule in the DFT code, with a search for lower electronic states (17 atoms): 18 s on 8 vCPUs (AMD EPYC).", "HSE06-D3(BJ) single point of a molecule in the DFT code, with a search for lower electronic states (17 atoms): 34 s on 8 vCPUs (AMD EPYC).", "HSE06-D3(BJ) single point of a molecule in the DFT code, with a search for lower electronic states, 2 runs (33 atoms): 83 to 114 s each on 16 vCPUs (Intel Xeon).", "rev-vdW-DF2 single points on 7 structures in the DFT code, with a search for lower electronic states, 2 runs (198 to 214 atoms): 523 to 1,346 s each on 16 vCPUs (AMD EPYC, Intel Xeon).", "optB88-vdW single points on 7 structures in the DFT code, with a search for lower electronic states, 2 runs (198 to 214 atoms): 678 to 3,393 s each on 16 vCPUs (AMD EPYC, Intel Xeon).", "HSE06-D3(BJ) single points on 7 structures in the DFT code, with a search for lower electronic states, 2 runs (198 to 214 atoms): 4,845 to 7,804 s each on 16 vCPUs (AMD EPYC, Intel Xeon).", "a run of the DFT code that needed more memory (214 atoms): 1,732 s on 16 vCPUs (AMD EPYC).", "ωB97M-V single point, with a search for lower electronic states (214 atoms): 3,259 s on 32 vCPUs (AMD EPYC)."]}